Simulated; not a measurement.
{"film": "amorphous In–Y oxide (In:Y = 5:1)", "defect": "one added H", "series": "Added H atoms in amorphous In–Y oxide (In:Y = 5:1), from site to site", "method": "Plane-wave PAW DFT in our DFT code, at the one k-point (¼, ¼, ¼) and at the film's own fixed lattice. r²SCAN found the structures, with the middle of a smooth cutoff at 330 eV in the searches and then at 540 eV. HSE06, DD-PBE0 and HISS are single points at those structures, at 510 eV. DD-PBE0 has 1/ε∞ = 0.248 of exact exchange, by the film's calculated ε∞, and HISS is a double range-separated hybrid. An even number of electrons was relaxed without spin, and then tested for a lower magnetic state in r²SCAN, but in the hybrids only at saddles with a narrow gap. \"HSE06, relaxed\" is no single point, but has each structure converged again in HSE06. At each charge DFT relaxed starting structures about the site, and for a full shell that stayed there a learned potential proposed more. The lowest form at the site was taken, which needn't be the lowest in the cell. Where hops were searched, it then settled, step by step, into any lower minimum that it reaches with its electrons kept, either over less than 0.2 eV or, if that minimum is no hop away, by a way no higher than its lowest hop. Values are for the settled form unless they say otherwise. H was searched throughout one sphere, of radius 3.5 Å about an O, so its forms lie at different places. At +1 it's a hydroxyl. At −1 it was searched as H⁻ on metal, and separately as a hydroxyl beside two electrons that metals trap within 4.2 Å of the H, and a level takes the lower of those in each method unless it says otherwise. That second search mostly began by drawing two metals together as the O between them made way, or by making room for a lone pair on any Sn, Sb or Ge. It had no learned potential, hops or settling, so how fast its form arises is unknown, and charge 0 wasn't started from it. A hop moves an O or H by over 1.5 Å to another site, or changes what an H is bonded to. It keeps any trapped electrons at every minimum and saddle on its way, and in r²SCAN has a barrier back of at least 0.15 eV. Its barrier is r²SCAN's highest saddle over the start, with no zero-point energy or correction for images. Where it has several, those within 0.1 eV of that one were tested too, and some lower ones, as where its prefactor is large. Its rate adds the waiting time over any of them that lengthens the wait by a quarter or more in some method. An untested one may still be the slowest. A rate is along that one way, and counts no time in any minimum but the start. A hop's end may fall further. A single hop may be undone, so these aren't the activation energies of diffusion. Climbing-image nudged elastic bands (NEBs) ran towards the likeliest neighbouring minima. A saddle was sought at each hump, and any that converged was relaxed down both sides, until saddles, or NEBs with no hump, joined the two ends, or a few rounds had run. The lowest hops found are given, with each sort of end in turn. Rates are from harmonic transition-state theory with quantum modes and no thermal expansion, times Skodje and Truhlar's tunnelling factor for a parabolic barrier. A prefactor is one saddle's rate divided by exp(−barrier/kT), so it includes the zero-point energy, which the barrier leaves out. Every method's rate has r²SCAN's prefactor, in which any other mode within 15 cm⁻¹ of zero counts as 15. The modes are the whole cell's, at the lower cutoff. Structures and charges are r²SCAN's. A metal counts as bonded to O and to H within 2.65 and 2.45 Å for In and 2.95 and 2.7 Å for Y. A bond to O is broken or made if it passes that by 0.15 Å on both sides. Coordinates are in Å from the O, the vacant site, the H or the middle of two H.", "film's_making": "The film is modelled by 6 cubic and periodic cells of 150 atoms, with no surface and no hydrogen of their own. They're fully oxidised (In at +3, Y at +3), so no cation dopes them, and they have no carriers. A learned potential cooled each from a melt, at 30 K/ps from 1,900 to 700 K, at no pressure. Its cations began mixed at random, and cells so small can't show whether they would separate. 2 more of this film's cells were dropped for beginning to crystallise. r²SCAN relaxed the cells to zero pressure, though a cube keeps a shear stress, mostly of 1 to 2 GPa, and aged them: it put a vacancy (neutral, and +2) or a proton at each O, or a hydride beside each metal atom, relaxed, undid that and relaxed again, and kept forms that were over 0.04 eV lower with no O–O or metal–metal bond. A wider search can still find lower ones. A sputtered or ALD film isn't made so, and its structure may differ.", "known_errors": "A random sample of defects was repeated, across some tens of amorphous oxides of In or Sn with various other cations. At the same structures, 55 r²SCAN barriers differed in VASP by 0.04 eV (root mean square; 5% of their mean). Against the RPA at the same structures, 227 barriers differed by 14% of their mean in r²SCAN, 8% in HSE06, 7% in DD-PBE0 and 18% in HISS (root mean squares). On average r²SCAN's were 7% lower, and HISS's 7% higher. The following tests are of the same methods in amorphous In–Ga–Zn oxides, and not in this film. At 34 sites r²SCAN's search was repeated with twice the effort and another seed. Of their 50 lowest barriers, 37 stayed within 0.05 eV. The rest moved by a median of 24%, and three several-fold, mostly as the defect began in another form. At the full cutoff and with opposite finite differences, 12 hops' r²SCAN prefactors moved by 0.08 of a decade (root mean square; 20%), but the harmonic approximation itself wasn't tested. Converged again in cells eight times as large, in r²SCAN at the lower cutoff, 61 barriers moved by 0.10 eV (root mean square; 12% of their mean), and most where the defect rearranges the film widely. Nine more had saddles whose filled level lay over r²SCAN's conduction edge or within 0.3 eV of it, and at least four of those ionised. Even with their electrons kept at the defect, the nine fell by 25% on average (17% in HSE06 at those structures), and two by over 75%. ", "lab_check": "Nothing that this method gives for defects in this film has been checked against measurements. Against six measured amorphous oxides with Sn or Mg, HSE06's gaps were on average 31% too narrow, and HISS's and DD-PBE0's 12 and 15% off (root mean squares). What follows is of the same method in oxides of In, Ga and Zn alone. We found no measurement of single hops in a film, or of H⁻'s, so only H⁺'s long-range diffusion was tested. For H⁺ in crystalline In₂O₃, HSE06's diffusivity at 450 °C was 6 times the measured one, within our bar of 30 times, but its activation energy was 44% (0.21 eV) too high, which misses our bar of 25%. In amorphous InGaZnO₄, HSE06's diffusivity (a geometric mean of eight cells) was off from four measured ones by a factor of 12 (from the logarithms' root mean square), within the bar of 30, being about 12 times too low at 100 °C and 19 times too high at 400. Its activation energy was 54% (0.44 eV) over the slope through those four, which misses the bar of 25%, and the other methods' were 46 to 68% over. The search was widened after the first comparison, in which HSE06 had a factor of 14 and 61%. The four are from one study, by way of a later paper's figure, of films rich in H whose ratio we took to be 1:1:1, and don't lie on one line: deuterium's slope up to 200 °C is 0.89 eV, and H's from 300 °C is 1.29. In crystalline ZnO, where we set no bar as measured slopes disagree, HSE06's diffusivity at 300 °C was about 85 times two measured ones, which traps may lower. Models of films' anneals and transistors' drift that were built on like calculations have missed their tests against measurements.", "cell": {"atoms": "In50 Y10 O90", "side_Å": 12.64, "film's_density_g/cm³": 6.63}, "site": "cell 5, site 119, an O that was chosen at random, apart from its cell's others", "charges": [{"charge": "+1", "start": {"hydrogen_is": "a hydroxyl", "hydrogen": [{"nearest_O_Å": 1.031, "next_O_Å": 1.47, "between_those_O_Å": 2.5, "nearest_O's_metals": "In at 2.18 Å (5 O), In at 2.28 Å (6 O), In at 2.34 Å (6 O)", "Bader_charge_e": 0.62}]}, "search": "34 relaxations at neighbouring places, 52 NEBs and 60 saddles", "hops": [{"hop": "the proton moves to another O", "saddles_on_the_way": 3, "H_moves_Å": [3.28], "film's_change": {"furthest_move": "In by 0.86 Å", "move_over_0.5_Å": "1 In and 2 O", "bonds_broken": "2 In–O", "bonds_made": "2 In–O"}, "saddle": {"its_unstable_mode_moves_most": "H", "hydrogen": [{"nearest_O_Å": 1.188, "next_O_Å": 1.23, "between_those_O_Å": 2.39, "nearest_O's_metals": "In at 2.11 Å (5 O), In at 2.19 Å (5 O)", "Bader_charge_e": 0.59}], "atoms_within_3.5_Å_of_the_moving_H_xyz": "H 0.00 0.00 0.00; O -0.15 -0.54 1.05; O 0.48 0.51 -1.01; In 1.25 -1.90 0.07; In 1.54 1.62 0.52; In -2.24 -0.32 0.92; O -2.16 -0.29 -1.26; O 2.72 -0.15 0.22; In -0.83 0.71 -2.64; O 0.24 3.24 0.10; Y 2.34 0.27 -2.32; O 1.66 1.41 2.58; O 0.03 -3.31 -0.94; O 2.25 -1.97 -1.81; O -2.89 1.62 1.11", "imaginary_wavenumber_cm⁻¹": 704}, "end": {"hydrogen_is": "a hydroxyl", "hydrogen": [{"nearest_O_Å": 0.973, "next_O_Å": 2.03, "between_those_O_Å": 2.86, "nearest_O's_metals": "In at 2.13 Å (5 O), In at 2.50 Å (6 O), In at 2.58 Å (6 O)", "Bader_charge_e": 0.55}]}, "end_over_the_start_eV": {"r²SCAN": 0.51, "HSE06": 0.45, "DD-PBE0": 0.45, "HISS": 0.39, "HSE06, relaxed": 0.45}, "barrier_eV": {"r²SCAN": 0.69, "HSE06": 0.64, "DD-PBE0": 0.65, "HISS": 0.62, "HSE06, relaxed": 0.64}, "barrier's_range_across_methods": {"eV": 0.07, "percent_of_their_mean": 10}, "zero-point_change_eV": -0.08, "other_saddles_that_slow_it": [{"over_r²SCAN's_highest_eV": {"r²SCAN": -0.01, "HSE06": -0.01, "DD-PBE0": -0.01, "HISS": -0.03}, "imaginary_wavenumber_cm⁻¹": 258, "zero-point_change_eV": 0.02, "prefactor_THz": {"100 °C": 4.0, "250 °C": 5.7, "400 °C": 7.1}}], "rates": {"100 °C": {"prefactor_THz": 120.0, "log10_of_the_rate_per_second": {"r²SCAN": 3.4, "HSE06": 4.1, "DD-PBE0": 4.0, "HISS": 4.6, "HSE06, relaxed": 4.1}, "range_in_decades": 1.1, "H's_rate_over_D's": 1.0}, "250 °C": {"prefactor_THz": 70.0, "log10_of_the_rate_per_second": {"r²SCAN": 6.2, "HSE06": 6.6, "DD-PBE0": 6.6, "HISS": 7.0, "HSE06, relaxed": 6.6}, "range_in_decades": 0.8, "H's_rate_over_D's": 1.1}, "400 °C": {"prefactor_THz": 53.0, "log10_of_the_rate_per_second": {"r²SCAN": 7.7, "HSE06": 8.1, "DD-PBE0": 8.0, "HISS": 8.3, "HSE06, relaxed": 8.1}, "range_in_decades": 0.6, "H's_rate_over_D's": 1.1}}, "notes": ["Its rates, and H's over D's (in r²SCAN), count the other saddle given too, while the barrier and the prefactor beside them are those of r²SCAN's highest alone. A height over it is from single points at both saddles, as the search left them, with spin tested only at a narrow gap. Relaxed HSE06 takes HSE06's."]}, {"hop": "the proton moves to another O", "saddles_on_the_way": 4, "H_moves_Å": [3.95], "film's_change": {"furthest_move": "In by 0.90 Å", "move_over_0.5_Å": "1 In", "bonds_broken": "1 In–O and 1 Y–O", "bonds_made": "2 In–O"}, "saddle": {"its_unstable_mode_moves_most": "H", "hydrogen": [{"nearest_O_Å": 0.963, "next_O_Å": 2.66, "between_those_O_Å": 3.42, "nearest_O's_metals": "In at 2.15 Å (5 O), In at 2.35 Å (6 O), Y at 2.60 Å (7 O)", "Bader_charge_e": 0.55}], "atoms_within_3.5_Å_of_the_moving_H_xyz": "H 0.00 0.00 0.00; O -0.19 0.85 0.42; In 0.19 -2.53 0.04; In -1.68 1.87 -0.74; O -1.41 -1.96 -1.12; O 1.45 -1.74 1.41; In 1.98 1.53 1.04; O 1.05 -0.66 -2.70; O 1.13 0.85 2.84; O 2.52 1.81 -0.96; O -1.85 0.89 -2.56; Y -1.25 1.29 2.75; O -1.21 -2.72 1.59; In -1.01 -0.94 -3.12", "imaginary_wavenumber_cm⁻¹": 108}, "end": {"hydrogen_is": "a hydroxyl", "hydrogen": [{"nearest_O_Å": 0.98, "next_O_Å": 1.92, "between_those_O_Å": 2.89, "nearest_O's_metals": "In at 2.28 Å (6 O), In at 2.29 Å (6 O), Y at 2.44 Å (7 O)", "Bader_charge_e": 0.58}]}, "end_over_the_start_eV": {"r²SCAN": 0.1, "HSE06": 0.08, "DD-PBE0": 0.08, "HISS": 0.06, "HSE06, relaxed": 0.09}, "barrier_eV": {"r²SCAN": 1.07, "HSE06": 1.0, "DD-PBE0": 1.01, "HISS": 0.99, "HSE06, relaxed": 1.0}, "barrier's_range_across_methods": {"eV": 0.08, "percent_of_their_mean": 8}, "zero-point_change_eV": 0.02, "other_saddles_that_slow_it": [{"over_r²SCAN's_highest_eV": {"r²SCAN": -0.02, "HSE06": -0.01, "DD-PBE0": -0.01, "HISS": -0.01}, "imaginary_wavenumber_cm⁻¹": 90, "zero-point_change_eV": 0.01, "prefactor_THz": {"100 °C": 7.6, "250 °C": 9.8, "400 °C": 11.0}}, {"over_r²SCAN's_highest_eV": {"r²SCAN": -0.03, "HSE06": -0.05, "DD-PBE0": -0.04, "HISS": -0.05}, "imaginary_wavenumber_cm⁻¹": 661, "zero-point_change_eV": -0.08, "prefactor_THz": {"100 °C": 79.0, "250 °C": 45.0, "400 °C": 34.0}}], "rates": {"100 °C": {"prefactor_THz": 9.4, "log10_of_the_rate_per_second": {"r²SCAN": -1.7, "HSE06": -0.9, "DD-PBE0": -0.9, "HISS": -0.7, "HSE06, relaxed": -0.8}, "range_in_decades": 1.0, "H's_rate_over_D's": 0.9}, "250 °C": {"prefactor_THz": 14.0, "log10_of_the_rate_per_second": {"r²SCAN": 2.5, "HSE06": 3.1, "DD-PBE0": 3.1, "HISS": 3.2, "HSE06, relaxed": 3.2}, "range_in_decades": 0.7, "H's_rate_over_D's": 0.9}, "400 °C": {"prefactor_THz": 17.0, "log10_of_the_rate_per_second": {"r²SCAN": 4.9, "HSE06": 5.3, "DD-PBE0": 5.3, "HISS": 5.4, "HSE06, relaxed": 5.4}, "range_in_decades": 0.6, "H's_rate_over_D's": 1.0}}, "notes": ["Its rates, and H's over D's (in r²SCAN), count the other saddles given too, while the barrier and the prefactor beside them are those of r²SCAN's highest alone. A height over it is from single points at both saddles, as the search left them, with spin tested only at a narrow gap. Relaxed HSE06 takes HSE06's."]}, {"hop": "the proton moves to another O", "saddles_on_the_way": 3, "at_the_highest": "H turns on its O", "H_moves_Å": [3.5], "film's_change": {"furthest_move": "In by 0.85 Å", "move_over_0.5_Å": "1 In and 1 O", "bonds_broken": "3 In–O", "bonds_made": "2 In–O"}, "saddle": {"its_unstable_mode_moves_most": "H", "hydrogen": [{"nearest_O_Å": 0.975, "next_O_Å": 2.31, "between_those_O_Å": 2.81, "nearest_O's_metals": "In at 2.15 Å (5 O), Y at 2.39 Å (7 O)", "Bader_charge_e": 0.54}], "atoms_within_3.5_Å_of_the_moving_H_xyz": "H 0.00 0.00 0.00; O -0.64 0.11 0.73; In -0.35 -2.02 0.90; O -0.49 -1.86 -1.28; Y -0.49 2.33 -0.14; O 1.88 1.76 0.05; O 2.15 -1.19 -1.06; O 0.69 1.29 -2.31; In 0.86 -0.87 -2.66; In 3.02 -0.02 0.44; O 1.64 -2.25 1.48; O -3.07 1.61 -0.37", "imaginary_wavenumber_cm⁻¹": 367}, "end": {"hydrogen_is": "a hydroxyl", "hydrogen": [{"nearest_O_Å": 0.992, "next_O_Å": 1.84, "between_those_O_Å": 2.67, "nearest_O's_metals": "In at 2.14 Å (5 O), In at 2.37 Å (6 O), Y at 2.41 Å (7 O)", "Bader_charge_e": 0.58}]}, "end_over_the_start_eV": {"r²SCAN": 0.61, "HSE06": 0.55, "DD-PBE0": 0.55, "HISS": 0.51, "HSE06, relaxed": 0.55}, "barrier_eV": {"r²SCAN": 1.17, "HSE06": 1.1, "DD-PBE0": 1.1, "HISS": 1.07, "HSE06, relaxed": 1.09}, "barrier's_range_across_methods": {"eV": 0.1, "percent_of_their_mean": 9}, "zero-point_change_eV": 0.02, "rates": {"100 °C": {"prefactor_THz": 13.0, "log10_of_the_rate_per_second": {"r²SCAN": -2.7, "HSE06": -1.7, "DD-PBE0": -1.7, "HISS": -1.3, "HSE06, relaxed": -1.6}, "range_in_decades": 1.4, "H's_rate_over_D's": 1.0}, "250 °C": {"prefactor_THz": 20.0, "log10_of_the_rate_per_second": {"r²SCAN": 2.0, "HSE06": 2.7, "DD-PBE0": 2.7, "HISS": 3.0, "HSE06, relaxed": 2.8}, "range_in_decades": 1.0, "H's_rate_over_D's": 1.1}, "400 °C": {"prefactor_THz": 25.0, "log10_of_the_rate_per_second": {"r²SCAN": 4.6, "HSE06": 5.2, "DD-PBE0": 5.2, "HISS": 5.4, "HSE06, relaxed": 5.2}, "range_in_decades": 0.8, "H's_rate_over_D's": 1.1}}}], "notes": ["It also shifts to and from a neighbouring place, over less than 0.2 eV and with too low a barrier back to count as a hop."]}, {"charge": "−1", "start": {"hydrogen_is": "H on metal", "hydrogen": [{"nearest_O_Å": 2.497, "its_metals": "In at 1.96 Å (5 O), In at 2.02 Å (5 O), Y at 2.28 Å (7 O)", "Bader_charge_e": -0.53}]}, "search": "22 relaxations at neighbouring places, 15 NEBs and 15 saddles", "ionising": "It can give electrons to the conduction band, as it becomes a hydroxyl. In r²SCAN the lowest such way found has its top 1.08 eV over the start. That is only an upper bound, and has no rate, since the band lies well over its true edge at this k-point.", "hops": [{"hop": "H moves among the metals", "saddles_on_the_way": 2, "H_moves_Å": [3.02], "film's_change": {"furthest_move": "O by 0.59 Å", "move_over_0.5_Å": "1 O", "bonds_broken": "2 In–O"}, "saddle": {"its_unstable_mode_moves_most": "O", "hydrogen": [{"nearest_O_Å": 2.212, "its_metals": "In at 1.89 Å (4 O), In at 1.97 Å (5 O)", "Bader_charge_e": -0.45}], "moving_O's_metals": "In at 2.12 Å (5 O), In at 2.12 Å (4 O), Y at 2.30 Å (7 O), In at 2.61 Å (5 O)", "atoms_within_3.5_Å_of_the_moving_O_xyz": "O 0.00 0.00 0.00; In 0.64 -1.93 -0.57; In -0.55 1.46 -1.44; Y -0.73 1.06 1.91; H 1.29 1.08 -1.67; In 2.30 1.23 0.01; O 1.71 0.72 1.98; O -1.74 2.26 0.09; O -0.89 -2.22 -1.97; O -0.67 -2.93 0.75; O 2.03 -2.22 0.94", "imaginary_wavenumber_cm⁻¹": 106}, "end": {"hydrogen_is": "H on metal", "hydrogen": [{"nearest_O_Å": 2.306, "its_metals": "In at 2.01 Å (4 O), In at 2.06 Å (5 O), In at 2.09 Å (5 O)", "Bader_charge_e": -0.5}]}, "end_over_the_start_eV": {"r²SCAN": 0.62, "HSE06": 0.55, "DD-PBE0": 0.55, "HISS": 0.48, "HSE06, relaxed": 0.56}, "barrier_eV": {"r²SCAN": 0.78, "HSE06": 0.77, "DD-PBE0": 0.77, "HISS": 0.8, "HSE06, relaxed": 0.79}, "barrier's_range_across_methods": {"eV": 0.02, "percent_of_their_mean": 3}, "zero-point_change_eV": -0.02, "rates": {"100 °C": {"prefactor_THz": 4.5, "log10_of_the_rate_per_second": {"r²SCAN": 2.1, "HSE06": 2.2, "DD-PBE0": 2.2, "HISS": 1.9, "HSE06, relaxed": 2.0}, "range_in_decades": 0.3, "H's_rate_over_D's": 1.1}, "250 °C": {"prefactor_THz": 4.2, "log10_of_the_rate_per_second": {"r²SCAN": 5.1, "HSE06": 5.2, "DD-PBE0": 5.2, "HISS": 4.9, "HSE06, relaxed": 5.1}, "range_in_decades": 0.2, "H's_rate_over_D's": 1.1}, "400 °C": {"prefactor_THz": 4.0, "log10_of_the_rate_per_second": {"r²SCAN": 6.8, "HSE06": 6.8, "DD-PBE0": 6.8, "HISS": 6.6, "HSE06, relaxed": 6.7}, "range_in_decades": 0.2, "H's_rate_over_D's": 1.0}}}, {"hop": "H moves among the metals", "saddles_on_the_way": 1, "H_moves_Å": [2.92], "film's_change": {"furthest_move": "O by 0.64 Å", "move_over_0.5_Å": "1 O", "bonds_broken": "1 Y–O", "bonds_made": "1 In–O"}, "saddle": {"its_unstable_mode_moves_most": "H", "hydrogen": [{"nearest_O_Å": 2.264, "its_metals": "Y at 2.19 Å (7 O), In at 2.32 Å (6 O)", "Bader_charge_e": -0.58}], "atoms_within_3.5_Å_of_the_moving_H_xyz": "H 0.00 0.00 0.00; Y 0.11 -1.96 0.98; O -0.86 2.03 -0.51; In -1.17 1.36 1.47; O 0.27 -0.04 2.39; In 1.54 2.01 -0.12; O 0.74 -2.01 -1.62; O 1.34 1.33 -2.11; In -1.03 1.16 -2.42; In 1.97 -0.56 -2.47; O -2.29 -0.56 -2.22; O 2.95 0.89 0.99; O 0.81 2.60 1.79; O -1.59 -2.83 -0.38; O -3.22 0.47 0.98; O -1.73 -2.01 2.21", "imaginary_wavenumber_cm⁻¹": 380}, "end": {"hydrogen_is": "H on metal", "hydrogen": [{"nearest_O_Å": 2.45, "its_metals": "In at 2.00 Å (5 O), In at 2.19 Å (4 O), Y at 2.53 Å (7 O)", "Bader_charge_e": -0.54}]}, "end_over_the_start_eV": {"r²SCAN": 0.39, "HSE06": 0.3, "DD-PBE0": 0.3, "HISS": 0.24, "HSE06, relaxed": 0.3}, "barrier_eV": {"r²SCAN": 0.84, "HSE06": 0.75, "DD-PBE0": 0.75, "HISS": 0.69, "HSE06, relaxed": 0.74}, "barrier's_range_across_methods": {"eV": 0.15, "percent_of_their_mean": 20}, "zero-point_change_eV": -0.04, "rates": {"100 °C": {"prefactor_THz": 35.0, "log10_of_the_rate_per_second": {"r²SCAN": 2.2, "HSE06": 3.5, "DD-PBE0": 3.4, "HISS": 4.2, "HSE06, relaxed": 3.5}, "range_in_decades": 2.0, "H's_rate_over_D's": 1.9}, "250 °C": {"prefactor_THz": 28.0, "log10_of_the_rate_per_second": {"r²SCAN": 5.3, "HSE06": 6.2, "DD-PBE0": 6.2, "HISS": 6.8, "HSE06, relaxed": 6.3}, "range_in_decades": 1.4, "H's_rate_over_D's": 1.6}, "400 °C": {"prefactor_THz": 25.0, "log10_of_the_rate_per_second": {"r²SCAN": 7.1, "HSE06": 7.8, "DD-PBE0": 7.8, "HISS": 8.2, "HSE06, relaxed": 7.8}, "range_in_decades": 1.1, "H's_rate_over_D's": 1.5}}}]}], "note_on_the_runs": "A run of rough relaxations has up to four, with the time of all and the steps of the longest.", "run_times": ["rough r²SCAN relaxations of a search, in our DFT code, 15 runs (151 atoms): 168 to 1,592 s each on 4 vCPUs (AMD EPYC, AMD EPYC 9755, Intel Xeon).", "rough r²SCAN bands, with their saddles and descents, in our DFT code, 67 runs (151 atoms): 226 to 4,588 s each on 4 vCPUs (AMD EPYC, AMD EPYC 9755, Intel Xeon).", "r²SCAN saddle search and single point, in our DFT code, 6 runs (151 atoms): 221 to 351 s each on 8 vCPUs (AMD EPYC, Intel Xeon).", "single points in HSE06, DD-PBE0, HISS, with the search for lower states, in our DFT code, 2 runs (151 atoms): 609 to 1,176 s each on 16 vCPUs (AMD EPYC, Intel Xeon).", "HSE06 saddle search and single point, in our DFT code, 2 runs (151 atoms): 670 to 1,314 s each on 16 vCPUs (AMD EPYC, Intel Xeon).", "r²SCAN relaxation and single point, in our DFT code, 5 runs (151 atoms): 187 to 246 s each on 8 vCPUs (AMD EPYC).", "single points in HSE06, DD-PBE0, HISS, with the search for lower states, in our DFT code, 8 runs (151 atoms): 46 to 93 s each on one H100.", "HSE06 relaxation and single point, in our DFT code, 5 runs (151 atoms): 23 to 28 s each on one H100.", "the whole cell's rough r²SCAN force constants, by finite differences, in our DFT code, 8 runs (151 atoms): 145 to 230 s each on one H100.", "the whole cell's rough r²SCAN force constants, by finite differences, in our DFT code, 3 runs (151 atoms): 2,447 to 5,738 s each on 16 vCPUs (AMD EPYC, Intel Xeon).", "HSE06 saddle search and single point, in our DFT code, 3 runs (151 atoms): 32 to 37 s each on one H100.", "single points in r²SCAN, HSE06, DD-PBE0, HISS, with the search for lower states, in our DFT code, 7 runs (151 atoms): 43 to 85 s each on one H100."]}